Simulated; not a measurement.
{"formula": "GaAl3P4", "space_group": "P-43m", "property": "point defect", "of": {"defect": "Si on Al's site"}, "method": {"name": "r²SCAN supercell at one k-point, searched from several starting structures in PBEsol, corrected for its size, and set against HSE06's band edges, with the energies of the states that are stable or nearly so from a larger supercell of 96 atoms", "program": "VASP 6.6.1, with our DFT code for the band edges and the permittivity, and pydefect 0.10.1 for the correction", "known_error": "Twenty donors' levels were 0.15 eV from measured ones on average, but the seven deeper than 0.1 eV were 0.4 off and the worst 1.4; formation energies were 0.5 eV off for Schottky and Frenkel pairs, nearly all in halides, and a like calculation of neutral oxygen vacancies was 0.8 eV off; those tests had no larger supercell."}, "notes": ["Charges from +1 to −1 were calculated, in a supercell of 48 atoms whose images lie 9.5 Å apart. There, at one mean-value k-point, away from Γ, VASP relaxed nine defect structures with PBEsol, and then, with r²SCAN, the best at each charge that the defect held. A relaxation stops, often at its first step in the second functional, once it is predicted to gain under 4 meV more in the first or 8 meV in the second, and that gain is counted. One that runs out of steps may have up to 50 meV left. The size correction (after Kumagai and Oba) uses a static permittivity of 10.0.", "A DX centre isn't ruled out, since the search has missed that deep state of charge −1 in other such donors. Only the nearest neighbours are listed, so longer bonds may be left out.", "The remaining notes are on the crystal's structure and ground state.", "The gap in r²SCAN is typically 20 to 30% too narrow, by our tests."], "values": {"host_band_gap_eV": 2.31, "stable_charges": [1, 0], "transition_levels": [{"charges": "+1/0", "above_valence_band_eV": 2.15, "below_conduction_band_eV": 0.16, "kind": "shallow donor"}], "formation_energy_with_fermi_level_at_valence_band_top_eV": {"+1": -1.23, "0": 0.93, "-1": 3.94}, "formation_energy_with_fermi_level_in_mid_gap_eV": -0.07, "growth_for_these_energies": {"favours_the_defect": "most", "chemical_potentials_from_elements_at_0_K_eV": {"Si": 0.0, "Al": -1.13}, "in_equilibrium_with": ["solid GaP from the Materials Project", "solid SiP from the Materials Project"]}}, "structure": {"cell": {"a": 5.474}, "sites": [["Ga", "1a", 0, 0, 0], ["Al", "3c", 0, 0.5, 0.5], ["P", "4e", 0.2502, 0.2502, 0.2502]], "relaxed_in": "r²SCAN", "starting_structure": "an ordered model of a disordered alloy, made by putting other elements into a structure from the Materials Project or the Crystallography Open Database and relaxing it with the learned potential PET-OMat"}, "ground_state": {"method": "r²SCAN", "program": "our DFT code", "energy_above_hull_meV_per_atom": 3, "magnetic_order": "none"}, "notes_on_the_results": {"notes": ["Aligned by the mean electrostatic potential, HSE06's valence-band top lies 0.30 eV below r²SCAN's, and its conduction-band bottom 0.07 eV above r²SCAN's, whose gap is 1.94 eV with the supercell's settings. Unless it is said below, a deep level stays put while those edges move, so its depth changes by that edge's shift.", "With r²SCAN, VASP also relaxed the states that are stable or nearly so in a larger supercell, of 96 atoms whose images lie 13.4 Å apart, and corrected them likewise. That changed their energies by +0.01 eV at +1. The results include those changes, while the structures and any other state's energy are the first cell's. Counting from the valence-band top, the first cell alone gave (+1/0) shallow, about 0.16 eV from the conduction-band bottom by a hydrogen-like model.", "The level (+1/0) is shallow: no deeper state of its electron was found by a search that began in PBEsol, and a hydrogen-like model with a calculated band mass of 1.2 free-electron masses binds it by roughly 0.16 eV. No negative state was found to be stable in the gap (though the crossing (+1/−1) lies only 0.27 eV inside the conduction band).", "At a charge of +1, it has 4 P at 2.29 Å, where Al had 4 P at 2.37 Å.", "At a charge of −1 it or the atoms near it can rearrange, but the best such structure that was found misses being stable by 0.70 eV where it comes nearest: it has 3 P at 2.28 Å, where Al had 4 P at 2.37 Å, and lies 1.2 Å off the site.", "These energies put the crystal 3 meV per atom above its competing phases of other formulas, which is within the functional's error, so it is taken as level with them, which narrows the chemical potentials' range or fixes them.", "With the Fermi level less than 1.23 eV above the valence-band top its energy is below zero, so it would form until it had pushed the Fermi level back."]}, "run_times": {"this_property": ["Our DFT code, r²SCAN single point (8 atoms, 54 k-points): 3 s on 4 vCPUs (AMD EPYC 9R45).", "Our DFT code, HSE06 single point with band energies (8 atoms, 54 k-points, bands at 1 k-point): 11 s on 16 vCPUs (AMD EPYC).", "Our DFT code, r²SCAN single point with band energies (8 atoms, 108 k-points, bands at 4 k-points): 4 s on 4 vCPUs (AMD EPYC).", "Our DFT code, r²SCAN DFPT Γ-point phonons, permittivity and Born charges with their ground state (8 atoms, 5×5×5 k-mesh, 5×5×5 k-mesh for the density and further k-points of its own for the field's response): 39 s on 4 vCPUs (Intel Xeon 6975P-C).", "pydefect, finite-size charge corrections, 9 runs: 2 s each on 4 vCPUs (AMD EPYC), summing to 18 s.", "Its runs, timed or not, include those on the perfect crystal, and any on an element, but not those behind its hull of competing phases."]}}